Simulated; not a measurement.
{"formula": "Na3La2PaSe6", "space_group": "C2/m", "property": "Bader charges", "method": {"name": "r²SCAN+rVV10, with Bader's analysis of the density", "program": "our DFT code", "known_error": "In our tests on over 100 crystals, our DFT code's and VASP's mean charges of an element differed by 0.01 e in the median, and by about 0.3 e at most, in perchlorates, where our DFT code's match a calculation with all the electrons."}, "notes": ["A Bader charge is not an oxidation state: in a salt it's usually smaller, and in an alloy it also counts how the atoms share the space.", "Our own script averages the atoms' charges, and gives any maximum of the density on a bond between two like atoms of a non-metal or metalloid to those atoms.", "Electrons between the atoms, as in an electride, count as an atom's unless the density has a maximum there.", "The values leave out spin–orbit coupling.", "The remaining notes are on the crystal's structure and ground state.", "Few compounds of Pa have been made, so a missing competing phase is likelier than usual.", "A partly filled 5f shell has several states in r²SCAN, and a calculation can end in one that is up to 0.1 eV per atom above the lowest, with another gap and another ranking of the magnetic orders.", "r²SCAN puts the filled 5f levels of protactinium too high and the empty ones too low, which can close a gap.", "r²SCAN+rVV10 can give a metal moments that are too large, or that the real one lacks, and can choose the wrong order."], "caution": "The crystal's structure or ground state is in some doubt; see the notes after the results.", "structure": {"cell": {"a": 7.414, "b": 12.856, "c": 7.305, "beta": 109.81}, "sites": [["Na", "2a", 0, 0, 0], ["Na", "4g", 0, 0.3314, 0], ["La", "4h", 0, 0.1652, 0.5], ["Pa", "2d", 0, 0.5, 0.5], ["Se", "4i", 0.259, 0, 0.7433], ["Se", "8j", 0.2422, 0.3378, 0.7434]], "relaxed_in": "r²SCAN+rVV10", "starting_structure": "a calculated one from the Alexandria database"}, "values": {"mean_charges_e": {"Na": 0.86, "La": 1.77, "Pa": 2.0, "Se": -1.35}, "mean_basin_volumes_Å3": {"Na": 9.7, "La": 22.4, "Pa": 22.4, "Se": 38.5}}, "ground_state": {"method": "r²SCAN+rVV10", "program": "our DFT code", "energy_above_hull_meV_per_atom": 29, "magnetic_order": "antiferromagnetic", "kind_of_order_is_decided_in_this_method": false}, "notes_on_the_results": {"notes": ["The remaining notes are on the crystal's structure and ground state.", "The ground state's moments on protactinium are the spins alone, without the orbital moments that spin–orbit coupling brings. The real moments on protactinium, and their order, may be quite different, or they may vanish.", "The magnetic order is undecided, since the lowest states are too close to rank with confidence."]}, "run_times": {"this_property": ["Our DFT code, r²SCAN+rVV10 single point with Bader charges (24 atoms, 144 k-points, spin-polarised): 11 min on 16 vCPUs (Intel Xeon)."]}}